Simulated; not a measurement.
{"formula": "In2AlAs3", "space_group": "I-4m2", "property": "self-trapping of a carrier as a small polaron", "of": {"carrier": "electron"}, "method": {"name": "r²SCAN+rVV10 supercell at one k-point, searched from several distortions in PBEsol, with the carrier's self-interaction avoided by taking its energy from an orbital of the distorted, neutral cell and its forces from a run with a twentieth of it", "program": "VASP 6.6.1, with our DFT code for the permittivities", "known_error": "In 34 cases in oxides and halides, of which only three were free holes, it agreed with measurement on whether a carrier traps itself."}, "notes": ["A starting distortion around a single atom was calculated for In, and for no other element."], "caution": "The crystal's structure or ground state is in some doubt; see the notes after the results.", "values": {"trapping_energy_eV": 0.0}, "structure": {"cell": {"a": 4.196, "c": 17.837}, "sites": [["In", "4e", 0, 0, 0.3374], ["Al", "2a", 0, 0, 0], ["As", "2c", 0, 0.5, 0.25], ["As", "4f", 0, 0.5, 0.5742]], "relaxed_in": "r²SCAN+rVV10", "starting_structure": "a calculated one, made by putting other elements into a structure from the Materials Project or the Crystallography Open Database and relaxing it with the learned potential PET-OMat"}, "ground_state": {"method": "r²SCAN+rVV10", "program": "our DFT code", "energy_above_hull_meV_per_atom": 13, "magnetic_order": "none"}, "notes_on_the_results": {"notes": ["The supercell has 54 atoms, and its images lie 12.6 Å apart. In that cell, at one mean-value k-point, away from Γ, VASP relaxed two starting distortions with PBEsol, in which none bound the electron, and then the likeliest of them with r²SCAN+rVV10. In r²SCAN+rVV10, at that k-point, the undistorted cell's lowest empty orbital is 56% on As, 35% on In and 9% on Al, counting only what lies within spheres about the atoms, which would miss much of it if it is s-like.", "No self-trapped electron was found. From the likeliest starting structure it spread too far to count as localised in both functionals, even when the forces that it exerts on the atoms were artificially increased. So the trapping energy is given as 0. A large polaron, wider than the cell, isn't ruled out.", "The remaining notes are on the crystal's structure and ground state.", "At its size, the gap in r²SCAN+rVV10 is typically 20 to 40% too narrow, by our tests, and can be under half the real one."]}, "run_times": {"this_property": ["Our DFT code, r²SCAN single point, 2 runs (6 atoms): 9 s (243 k-points) and 10 s (64 k-points) on 4 vCPUs (AMD EPYC).", "Our DFT code, r²SCAN single point with band energies, 2 runs (6 atoms, 144 k-points): 7 s (bands at 3 k-points) and 16 s (bands at 87 k-points) on 4 vCPUs (AMD EPYC).", "Our DFT code, r²SCAN DFPT Γ-point phonons, permittivity and Born charges with their ground state (6 atoms, 144 k-points, 576-point k-mesh for the density and further k-points of its own for the field's response): 3.1 min on 4 vCPUs (Intel Xeon 6975P-C).", "pydefect, finite-size charge corrections: 3 s on 4 vCPUs (AMD EPYC)."]}}